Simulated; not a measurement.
{"defect": "interstitial O", "stack": "monoclinic HfO₂(001) between TaC(001) electrodes", "series": ["Interstitial O, in a stack of monoclinic HfO₂(001) between TaC(001) electrodes, by its depth", "Interstitials in the middle of the oxide, in a stack of monoclinic HfO₂(001) between TaC(001) electrodes, by the element", "Interstitial O in the middle of the oxide, for monoclinic HfO₂ between electrodes, by the electrode"], "model": "The clean cell has 310 atoms and an area of 132 Å², with sides of 11.5 and 11.6 Å. It repeats the electrode and the oxide with no vacuum, so it's a shorted capacitor with two interfaces, whose outer planes of metal are 19.3 Å apart. The electrode is 5 atomic planes of rock-salt TaC(001). It's strained by +1.8% and +0.5% in the plane, to fit the oxide, which has r²SCAN's lattice. The oxide has its exact formula, with no further oxygen for the electrode. From interface 1 to 2, its planes of 10 cations have 13, 17, 20, 20, 20, 18 and 12 O atoms before, between and after them. The electrode has drawn O outwards, so that the oxide's outer layers are rebuilt and have O vacancies of their own. The learned potential PET-MAD annealed its faces from 2200 K, with springs that kept the electrode whole and the layers from mixing. r²SCAN took the lowest of 2 such stacks, tried 14 local disturbances on it (none of the last round lowered it by over 0.06 eV), and relaxed its atoms and period. It is one model, and a real interface has many structures. ", "method": "Plane-wave PAW DFT, with waves that fade out about a cutoff of 510 eV and end at 561, a shifted 2×2×1 k-mesh and 0.2 eV of Gaussian smearing, extrapolated to none. The meta-GGA r²SCAN and the screened hybrid HSE06 each relaxed all the atoms, and the meta-GGA LAK is a single point on r²SCAN's structures. Each functional's last run had a search for lower electronic states, and a free spin unless a note says otherwise. A hybrid gives the oxide the widest gap of these, and is the least suited to the metal. The learned potential PET-MAD relaxed 28 starts at this site. r²SCAN relaxed 3 of the resulting forms, and then the lowest with its ions moved as for a higher and a lower charge. HSE06 began from r²SCAN's lowest, from any near rival of another charge, and with those moves if a level lay near the Fermi level. Before r²SCAN's lowest form was chosen, another learned potential relaxed 64 distortions of the best so far, and r²SCAN relaxed 1 of the new forms that it gave. The lattice is the clean stack's. Every formation energy includes r²SCAN's step to a 4×4×1 mesh, which is −0.00 eV. The oxide's band edges are its bulk's in the same functional, lined up by the potential at its inner atoms. The cell is neutral, so any charge on the defect comes from the electrodes, whose Fermi level sets it. Every value is for this cell's 7.5 × 10¹³ defects per cm², with no correction to a lone defect. Inside the oxide that density favours smaller charges, lowers a positive defect's levels and raises a negative one's. No value has vibrations or temperature.", "known_errors": "Against 10 measured barriers for electrons, in stacks with stoichiometric interfaces, HSE06 was 1.34 eV off on average (42% of their size), mostly too low. That failed our check, as it did no better between like cases than predicting no change. Against 8 measured barriers for electrons, in stacks with oxidised interfaces, HSE06 was 0.80 eV off on average (25% of their size), mostly too low. That failed our check, as it did no better between like cases than predicting no change. A defect's shift of the barrier had the measured sign in 9 of 9 cases in HSE06, as a median over sites, though 7 of those medians were under 0.1 eV. No formation energy or size of a shift was checked. Where this model's barriers differ from a real gate's, a defect inside the oxide can take another charge there, and its energy differs by about its charge times that. In r²SCAN, doubling the cell's area (at one k-point) lowered the formation energies of charged defects inside the oxide by 0.07 to 0.21 eV in HfO₂ (four cases, averaging 3.5% of their mean size) and by 0.4 to 0.5 eV in SiO₂ (three, 23%). It moved two in amorphous Al₂O₃ by −0.1 and +0.7 eV, the second of which had rebuilt the small cell's glass, and two at an interface by up to 0.06 eV. A harder search, from other random starts, agreed within 0.02 eV in 22 of 23 sampled cases, and lowered one O vacancy in a glass by 1.4 eV (23%). Both used only PET-MAD. Further starts from another learned potential lowered 5 of 50 cases by over 0.1 eV, by a median of 0.4 eV (19%) and up to 4.8, and the method says whether this case had those. No search annealed, so a lower form can still be missed, above all in a glass.", "notes": ["In HSE06 and r²SCAN the bonding also changed over 5 Å from the defect (C107–Hf143 and O134–Hf143), which is particular to this model, and the bands' shifts include that dipole. Atoms there moved by up to 0.9 Å, so in another cell the energy could differ by half an eV or more.", "By a continuum model that is good to about a factor of two, with a charge of −2 its periodic copies raise the formation energy by roughly 0.2 eV, against a lone defect's between the same electrodes.", "Only places within 3 to 4 Å of one void were tried."], "conventions": "A formation energy exchanges atoms with O₂ molecules. Edges and peaks count from the Fermi level, and the near atoms' places from the defect, with z rising through the oxide from interface 1 to 2. The barrier runs from the Fermi level to the oxide's conduction edge, and HSE06's is for its own relaxed stack. The bands' shift fades towards a far electrode because the two are shorted. A peak is one in the density of Kohn–Sham states on the oxide's atoms near the defect, between −5 and +2.8 eV, and isn't a charge transition level. An orbital of both spins that lay wholly on those atoms would count as two states. The defect's charge state counts from the clean site, and is inferred from the count of electrons, the spin and the electrode's gain of Bader electrons, where those agree. Other charge states are given if they were found within 0.7 eV in r²SCAN, or 0.35 in HSE06. The electrode's gain is a tenth to four fifths of the charge, since the oxide's polarisation offsets part of it, and its outer layer can take part.", "formation_energy_eV": {"HSE06": -4.27, "LAK": -4.82, "r²SCAN": -4.66}, "inferred_charge_state": {"HSE06": "−2", "LAK": "−2", "r²SCAN": "−2"}, "agreement_of_the_functionals": {"formation_energy": "the same sign in all, with a spread of 0.55 eV, or 12% of its mean size"}, "relaxed_structure": {"HSE06": {"bonds_angstrom": {"O311": {"Hf206": 2.03, "Hf203": 2.05, "Hf177": 2.13}}, "new_bonds_between_host_atoms_angstrom": {"Hf143–O167": 1.95, "Hf147–O197": 2.11, "Hf173–O197": 2.11}, "broken_bonds_angstrom": {"C107–Hf143": 2.99, "O134–Hf143": 3.14, "O167–Hf177": 3.85, "O197–Hf203": 3.6, "O197–Hf206": 3.51}, "largest_move_of_a_host_atom_angstrom": {"within 5 Å": 2.44}, "near_atoms_angstrom": {"O311": [0.0, 0.0, 0.0], "Hf206": [1.73, 0.84, 0.66], "Hf203": [-2.03, -0.2, 0.2], "Hf177": [0.39, -0.93, -1.87], "O186": [2.3, -0.96], "O183": [-1.61, -1.23, -1.59], "O197": [0.11, 1.0, -2.44], "O227": [0.76, 0.57, 2.55], "O213": [-1.63, -2.03, 1.02], "O218": [-1.96, 1.48, 1.52], "O212": [0.77, 2.63], "O192": [0.77, -2.77], "O188": [-2.37, 1.75, -1.17], "O216": [2.65, -0.84, 1.67], "Hf201": [2.65, -2.44, 0.29], "O191": [3.02, 1.89, -0.71], "Hf232": [-0.28, 2.32, 2.82]}}, "r²SCAN": {"bonds_angstrom": {"O311": {"Hf206": 2.03, "Hf203": 2.06, "Hf177": 2.14}}, "new_bonds_between_host_atoms_angstrom": {"Hf143–O167": 1.96, "Hf147–O197": 2.11, "Hf173–O197": 2.12}, "broken_bonds_angstrom": {"C107–Hf143": 2.97, "O134–Hf143": 3.12, "O167–Hf177": 3.85, "O197–Hf203": 3.6, "O197–Hf206": 3.49}, "largest_move_of_a_host_atom_angstrom": {"within 5 Å": 2.44, "beyond": 0.93}}}, "other_minima_without_the_electronic_search": {"r²SCAN": [{"eV_higher": 0.8, "bonded_to": "three Hf"}, {"eV_higher": 1.29, "bonded_to": "three Hf"}]}, "electrons": {"HSE06": {"those_edges_as_the_layer_of_defects_shifts_them_eV": {"valence": -4.49, "conduction": 1.19}, "peaks_that_it_adds_in_that_gap": "none found", "bader_electrons_gained_by_the_electrode": -0.83, "bader_charges": {"O311": -1.35, "Hf206": 2.77, "Hf203": 2.77, "Hf177": 2.75}, "their_changes_from_the_clean_stack": {"Hf206": 0.0, "Hf203": 0.0, "Hf177": -0.02}, "spin_on_the_near_atoms_muB": 0.0, "shift_of_the_oxide's_bands_eV_by_distance_from_that_interface": {"4 Å": 0.21, "7 Å": 0.21, "10 Å": 0.15, "13 Å": 0.11, "15 Å": 0.06}}, "LAK": {"those_edges_as_the_layer_of_defects_shifts_them_eV": {"valence": -3.91, "conduction": 0.9}, "peaks_that_it_adds_in_that_gap": "none found", "bader_electrons_gained_by_the_electrode": -0.84, "bader_charges": {"O311": -1.36, "Hf206": 2.78, "Hf203": 2.77, "Hf177": 2.75}, "their_changes_from_the_clean_stack": {"Hf206": 0.0, "Hf203": 0.01, "Hf177": -0.02}, "spin_on_the_near_atoms_muB": 0.0, "shift_of_the_oxide's_bands_eV_by_distance_from_that_interface": {"4 Å": 0.22, "7 Å": 0.23, "10 Å": 0.16, "13 Å": 0.12, "15 Å": 0.07}}, "r²SCAN": {"those_edges_as_the_layer_of_defects_shifts_them_eV": {"valence": -3.75, "conduction": 0.83}, "peaks_that_it_adds_in_that_gap": "none found", "bader_electrons_gained_by_the_electrode": -0.8, "bader_charges": {"O311": -1.33, "Hf206": 2.73, "Hf203": 2.72, "Hf177": 2.7}, "their_changes_from_the_clean_stack": {"Hf206": 0.0, "Hf203": 0.0, "Hf177": -0.02}, "spin_on_the_near_atoms_muB": 0.0, "shift_of_the_oxide's_bands_eV_by_distance_from_that_interface": {"4 Å": 0.21, "7 Å": 0.22, "10 Å": 0.16, "13 Å": 0.12, "15 Å": 0.06}}}, "run_times": ["search of the defect's forms with the learned potential PET-MAD (311 atoms): 606 s on 16 vCPUs (AMD EPYC).", "relaxation with r²SCAN, 8 runs (310 to 311 atoms): 148 to 3,572 s each on 32 vCPUs (AMD EPYC, AMD EPYC 9755, Intel Xeon).", "single point with r²SCAN, 4 runs (310 to 311 atoms): 524 to 4,287 s each on 32 vCPUs (AMD EPYC, AMD EPYC 9755, Intel Xeon).", "relaxations with a learned potential, and not DFT (311 atoms): 7 s on one shared H100.", "single point with HSE06, 2 runs (310 atoms): 305 to 309 s each on one H200.", "relaxation with HSE06 (310 atoms): 54 s on one H200.", "relaxation with HSE06, 2 runs (310 to 311 atoms): 66 to 105 s each on one H100.", "single point with HSE06 (311 atoms): 430 s on one H100.", "single point with LAK, 2 runs (310 to 311 atoms): 1,358 to 4,852 s each on 32 vCPUs (AMD EPYC, AMD EPYC 9755)."]}